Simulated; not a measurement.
{"formula": "CaAu4Ge", "space_group": "Pmma", "property": "plasma frequency and Fermi velocity", "method": {"name": "r²SCAN", "program": "The DFT code and BoltzTraP2 26.3.1", "known_error": "In our tests on 28 metals, its plasma frequencies missed the measured ones by 13% in the median and were mostly too high, most of all in the magnets Fe and FeSn, at 1.7 and 2.6 times the measured."}, "notes": ["BoltzTraP2 interpolated the bands from 1020 irreducible k-points. The sums over the Fermi surface are at 300 K, without spin–orbit coupling. The plasma frequency is Drude's, unscreened. All electrons are taken to have one mean free path λ, which isn't calculated. Correlations that make electrons heavier are left out."], "values": {"plasma_frequency_eV": 4.24, "rms_fermi_velocity_1e5_m_per_s": 6.4, "resistivity_times_mean_free_path_1e-16_ohm_m2": 18.4, "lowest_plasma_frequency_eV": 3.03, "highest_plasma_frequency_eV": 4.74, "resistivity_times_mean_free_path_along_best_axis_1e-16_ohm_m2": 14.9, "resistivity_times_mean_free_path_along_worst_axis_1e-16_ohm_m2": 32.9}, "structure": {"cell": {"a": 7.547, "b": 4.003, "c": 7.95}, "sites": [["Ca", "2e", 0.25, 0, 0.4017], ["Au", "2a", 0, 0, 0], ["Au", "2f", 0.25, 0.5, 0.1158], ["Au", "4j", 0.0567, 0.5, 0.6671], ["Ge", "2e", 0.25, 0, 0.7908]], "relaxed_in": "r²SCAN", "starting_structure": "a calculated one from the Alexandria database"}, "ground_state": {"method": "r²SCAN", "program": "dft", "energy_above_hull_meV_per_atom": 79, "magnetic_order": "none"}, "notes_on_the_results": {"notes": ["The plasma frequency is 4.74 eV along a, 4.73 along b and 3.03 along c, with a root mean square of 4.24. On their own k-mesh, these sums have 0.34 states per eV and atom at the Fermi level.", "The resistivity times λ is 14.9 × 10⁻¹⁶ Ω m² along b, 15.2 along a and 32.9 along c, with a harmonic mean of 18.4."]}, "run_times": {"this_property": ["r²SCAN single point with band energies, 8 runs (12 atoms, 192 k-points): from 8 s (bands at 66 k-points) to 45 s (bands at 320 k-points) on 16 vCPUs, summing to 4.0 min.", "BoltzTraP2, band interpolation and Boltzmann transport, 4 runs (12 atoms, 6 bands): from 7 s (66 irreducible k-points) to 11 s (1,020 irreducible k-points) on 4 vCPUs (AMD EPYC), summing to 32 s.", "Together these used 66 vCPU-minutes."]}}